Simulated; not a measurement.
{"formula": "NaLi2IBr2", "space_group": "Cmc2_1", "property": "relaxed structure and formation energy", "method": {"name": "r²SCAN+rVV10", "program": "dft"}, "notes": ["A learned potential took the relaxation's first steps, and DFT finished it. No distortion of lower symmetry was looked for, except any that an order of spins or orbitals brings, so the crystal may be unstable against one.", "The values with spin–orbit coupling rest on a further run, with no atom moved. All the others leave it out.", "The hull is built from a list of measured and predicted phases of these elements, in the same method. Most of those were relaxed by a learned potential and then loosely by DFT, which in a few left the potential's cell as it was.", "The formation energy is relative to bcc Na, bcc Li, solid I₂ and solid Br₂.", "Our list of phases has no other structure of this formula, so none was compared.", "The gap of a halide in r²SCAN+rVV10 is typically 25 to 35% too narrow, by our tests.", "With spin–orbit coupling a gap in r²SCAN+rVV10 is usually too narrow, so it needn't be nearer the real one than the gap without."], "values": {"formation_energy_eV_per_atom": -1.606, "energy_above_hull_meV_per_atom": 42, "cohesive_energy_eV_per_atom": 3.07, "band_gap_eV": 4.85, "gap_is_direct": true, "least_direct_gap_eV": 4.85, "density_g_per_cm3": 3.08, "volume_Å3_per_atom": 29.11, "magnetic_order": "none", "formation_energy_with_spin_orbit_eV_per_atom": -1.599, "band_gap_with_spin_orbit_eV": 4.61, "least_direct_gap_with_spin_orbit_eV": 4.61, "dimensions_of_bonding": 3, "is_polar": true, "nearest_neighbours_Å": {"Li–Br": 2.49, "Li–I": 2.8, "Na–Br": 2.84}, "neighbours": {"Na": "2 Br at 2.84 Å and 3 I (1 at 3.11, 1 at 3.20 and 1 at 3.38 Å) [distorted NaBr₂I₃ trigonal bipyramid]", "Li": "3 Br (2 at 2.49 and 1 at 2.50 Å) and 1 I at 2.80 Å [LiBr₃I tetrahedron, angles 104 to 116°]", "I": "2 Li at 2.80 Å (131° apart) and 3 Na (1 at 3.11, 1 at 3.20 and 1 at 3.38 Å)", "Br": "3 Li (2 at 2.49 and 1 at 2.50 Å) and 1 Na at 2.84 Å"}, "shortest_distances_of_other_pairs_Å": {"Na–Li": 3.9}, "lowest_mixture_of_other_formulas": [{"formula": "LiBr", "space_group": "Fm-3m", "share_of_atoms": 0.667, "formation_energy_eV_per_atom": -1.736, "structure_is_from": "the Materials Project"}, {"formula": "NaI", "space_group": "Fm-3m", "share_of_atoms": 0.333, "formation_energy_eV_per_atom": -1.472, "structure_is_from": "the Materials Project"}], "energy_above_that_mixture_meV_per_atom": 42}, "structure": {"cell": {"a": 14.195, "b": 7.478, "c": 6.582}, "sites": [["Na", "4a", 0, 0.2013, 0], ["Li", "8b", 0.1795, 0.3461, 0.4173], ["I", "4a", 0, 0.2147, 0.5135], ["Br", "8b", 0.1855, 0.338, 0.0372]], "relaxed_in": "r²SCAN+rVV10", "before_relaxation": {"source": "a calculated one from the Alexandria database", "space_group": "Cmc2_1", "cell": {"a": 14.1, "b": 7.757, "c": 6.77}, "sites": [["Na", "4a", 0, 0.1967, 0], ["Li", "8b", 0.1805, 0.3452, 0.4275], ["I", "4a", 0, 0.2069, 0.5185], ["Br", "8b", 0.1861, 0.3458, 0.052]]}}, "notes_on_the_results": {"notes": ["Through its 3 I and 2 Br, Na shares edges with 2 Na and 2 Li, and corners with 2 Na (Na–I–Na 177°) and 8 Li. Through its 1 I and 3 Br, Li shares an edge with 1 Na, and corners with 4 Na and 7 Li (Li–Br/I–Li 107 to 131°).", "No moments survive from a start with parallel spins.", "The band gap is direct, at Γ."], "on_the_method": {"known_error": "On compounds with a large volume per atom in our tests, it missed measured formation enthalpies by 0.06 eV per atom and volumes by 1.7% on average. Its competing phases and elements may have used any of our builds. Put on one zero, their energies agreed within 0.13 meV per atom in nine of ten, but about one magnetic run in fifty ended in another state."}}, "run_times": {"relaxation_and_ground_state": ["The learned potential PET-MAD, first guess at the structure, which DFT may not use (12 atoms): 22 s on 4 vCPUs (AMD EPYC).", "r²SCAN+rVV10 single point, 3 runs (12 atoms): from 10 s (16 k-points) to 33 s (36 k-points, spin-polarised) on 4 vCPUs (Intel Xeon), summing to 67 s.", "r²SCAN+rVV10 relaxation (12 atoms, 36 k-points, 5 steps): 18 s on 16 vCPUs (Intel Xeon).", "r²SCAN+rVV10 single point with band energies (12 atoms, 36 k-points, bands at 51 k-points): 7 s on 16 vCPUs (AMD EPYC).", "r²SCAN+rVV10 single point with band energies (12 atoms, 36 k-points, bands at 4 k-points): 15 s on 4 vCPUs (Intel Xeon).", "r²SCAN+rVV10+SOC single point with band energies, 2 runs (12 atoms, 16 k-points): 15 s (bands at 10 k-points) and 18 s (with a search for the band edges over many further k-points) on 16 vCPUs (Intel Xeon).", "Together these used 22 vCPU-minutes."]}}